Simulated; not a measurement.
{"material": "Pmmn TaNi₃(010) on P-6m2 LiPd(10-10)", "family": "joints between two conductors", "design": {"substrate": "LiPd", "film": "TaNi3", "fit": 1}, "method": "One abrupt interface between two stoichiometric slabs in vacuum, at 0 K, with the film strained to the substrate. Indices are on the axes of each space group's standard setting. Each crystal was relaxed beforehand in r²SCAN+rVV10 in VASP. The learned potential PET-MAD ranked its faces and endings, and with D3 chose the arrangement, and but for magnetic metals and some other magnets set the film's thinning and inner displacements and each slab's far face, which DFT holds as they are. r²SCAN+rVV10 in our DFT code (PAW, 480 eV, dipole correction) relaxed up to 6 Å on each side of the interface, and the same atoms of each slab alone, for up to three pairs of endings. The values are those of the pair with the highest work of separation less the cost of its two cuts, which is the potential's less what the bare slabs gain in DFT.", "check_against_measurements": {"summary": "The works were compared with published values for 30 pairs. The 6 pairs of solid elements, whose values rest on estimated surface energies, were 0.27 J/m² off (root mean square), but the 24 of a metal on a carbide, nitride or boride, mostly measured as liquid drops and then raised by 28% (the median by which the solid metals' calculated surface energies exceed their liquids' measured surface tensions), were 1.3 J/m² too high on average, and their differences hardly beat predicting none (1.15 against 1.26 J/m²). The work functions of 41 faces, nearly all of elements, were 0.31 eV off, and 0.11 eV too low on average. Works between other compounds, and the distance, are unchecked. About a fifth of the library was added after this comparison: most of its magnets, ordered alloys and semimetals, every crystal of over 24 atoms, and those with Pr, Nd or a noble gas.", "properties": {"work of separation": {"bar": "missed, with an error in a change of 1.18 J/m², against a bar of 0.45 and 1.44 for predicting no change", "least_change_taken_as_resolved": "1.45 J/m²"}, "contact potential": {"bar": "missed, with an error in a change of 0.41 eV, against a bar of 0.30 and 0.82 for predicting no change", "least_change_taken_as_resolved": "0.45 eV"}}}, "warnings": ["Nothing tests how far the two crystals would react in time, or whether this interface could be grown. Other faces, endings or oxygen contents can give very different values."], "substrate": {"formula": "LiPd", "space_group": "P-6m2", "lattice_lengths_A": [2.76, 2.76, 4.127], "face": "(10-10)", "cells_in_the_ending": 1, "outer_planes_before_relaxing": "Pd, Li at 0.8 Å, Pd at 2.4 Å", "on_the_relaxed_bare_face": "each element's outermost atom lies at a depth of 0.0 Å for Pd and 0.4 Å for Li", "bare_work_function_eV": 4.51}, "film": {"formula": "TaNi3", "space_group": "Pmmn", "lattice_lengths_A": [4.198, 5.043, 4.493], "face": "(010)", "cells_in_the_ending": 1, "outer_planes_before_relaxing": "Ni, TaNi at 1.3 Å, Ni₂ at 2.5 Å (the cut goes through a plane of Ni₂, and leaves it partly filled, with Ni)", "on_the_relaxed_bare_face": "each element's outermost atom lies at a depth of 0.0 Å for Ni and 1.0 Å for Ta", "note": "The lattice lengths are the unstrained crystal's, and the bare levels the strained film's.", "bare_work_function_eV": 4.47}, "fit": "3 cells of TaNi₃(010) on 5 of LiPd(10-10), with [100] along [0001], in 57.0 Å² and 110 atoms; the film is strained by +2.4% and −1.7% in the plane and −0.1% along its normal", "values": {"work_of_separation_J_per_m2": 3.82, "shortest_distance_across_A": 2.28, "contact_potential_eV": -0.04}, "standard_errors": {"work_of_separation_J_per_m2": 0.19, "contact_potential_eV": 0.28, "shortest_distance_across_A": 0.06}, "definitions": {"work_of_separation_J_per_m2": "The energy to part the interface into two relaxed slabs, with the film still strained.", "shortest_distance_across_A": "The shortest distance between an atom of the substrate and one of the film.", "contact_potential_eV": "The film's work function less the substrate's, on the bare faces that join.", "standard_errors": "Rough allowances for tied endings, a field in a slab, charge in r²SCAN's bands or a semimetal's gap on the k-mesh. They aren't statistical, and leave out the method's own error."}, "search": ["the learned potential PET-MAD, with D3's dispersion, relaxed 30 placings of 3 pairs of endings, and has a work of separation of 4.09 J/m² for this one", "LiPd ends, before relaxing and in one cell of its face, in Pd, Li at 0.8 Å, Pd at 2.4 Å", "TaNi₃ ends, before relaxing and in one cell of its face, in Ni, TaNi at 1.3 Å, Ni₂ at 2.5 Å (the cut goes through a plane of Ni₂, and leaves it partly filled, with Ni)"], "other_endings": ["in the same DFT with TaNi₃ ending in Ni₂, TaNi at 1.3 Å, Ni₂ at 2.5 Å, which ranks 0.11 J/m² behind: contact potential +0.26 eV and work of separation 3.47 J/m², with a bare work function of 4.77 eV for TaNi₃ and Ni–Pd nearest across (its joined cell's furthest atom, of Li, moved 0.79 Å)", "in the same DFT with TaNi₃ ending in TaNi, Ni₂ at 1.3 Å, TaNi at 2.5 Å, which ranks 0.14 J/m² behind: contact potential −0.60 eV and work of separation 3.44 J/m², with a bare work function of 3.91 eV for TaNi₃ and Ni–Pd nearest across (its joined cell's furthest atom, of Pd, moved 0.60 Å)", "another pair of endings ties with the first, in this ranking or in the potential's alone, so its values could have come first"], "bonding": "shortest distance across 2.28 Å (Ni–Li, the film's atom first); contacts within 1.17 times their covalent radii and 0.7 Å of both atoms' shortest: Ni–Li 14.0 per nm² at 2.28–2.92 Å, Ta–Pd 10.5 per nm² at 2.54–2.83 Å, Ni–Pd 28.1 per nm² at 2.54–2.95 Å", "structure": {"cell_A": [[0.0, 4.127, 0.0], [-13.801, 0.0, 0.0], [0.0, 0.0, 38.4]], "symbols": "Li Pd Li Pd Li Pd Li Pd Li Pd Li Pd Li Pd Li Pd Li Pd Li Pd Li Pd Li Pd Li Pd Li Pd Li Pd Li Pd Li Pd Li Pd Li Pd Li Pd Li Pd Li Pd Li Pd Li Pd Li Pd Ni Ta Ni Ni Ni Ta Ni Ni Ni Ta Ni Ni Ni Ta Ni Ni Ni Ta Ni Ni Ni Ta Ni Ni Ni Ta Ni Ni Ni Ta Ni Ni Ni Ta Ni Ni Ni Ta Ni Ni Ni Ta Ni Ni Ni Ta Ni Ni Ni Ta Ni Ni Ni Ta Ni Ni Ni Ta Ni Ni", "substrate_atoms": 50, "positions_from_the_learned_potential_A": [[-8.29, 4.12, 7.32], [-9.67, 2.06, 8.28], [-9.66, 4.13, 9.8], [-8.28, 2.06, 10.64], [-8.28, 0.0, 12.21], [-9.67, 2.07, 12.99], [-9.74, 0.0, 14.52], [-8.34, 2.08, 15.32], [-10.92, 0.01, 17.16], [-9.55, 2.07, 18.18], [-5.53, 4.12, 7.32], [-6.91, 2.06, 8.28], [-6.9, 4.13, 9.8], [-5.52, 2.06, 10.64], [-5.52, 0.0, 12.21], [-6.88, 2.07, 13.03], [-6.87, 0.01, 14.69], [-5.45, 2.08, 15.42], [-8.45, 0.02, 16.8], [-6.94, 2.11, 17.54], [-2.77, 4.12, 7.32], [-4.15, 2.06, 8.28], [-4.14, 4.13, 9.8], [-2.76, 2.06, 10.64], [-2.76, 0.0, 12.21], [-4.14, 2.07, 12.99], [-4.22, 0.01, 14.5], [-2.78, 2.07, 15.34], [-5.5, 0.04, 17.31], [-4.32, 2.09, 18.43], [-0.01, 4.12, 7.32], [-1.39, 2.06, 8.28], [-1.38, 4.13, 9.8], [-0.0, 2.06, 10.64], [-0.0, 0.0, 12.21], [-1.38, 2.07, 13.0], [-1.37, 0.01, 14.6], [-0.04, 2.07, 15.36], [-3.01, 0.01, 16.72], [-1.52, 2.08, 17.72], [-11.05, 4.12, 7.32], [-12.43, 2.06, 8.28], [-12.42, 4.13, 9.8], [-11.04, 2.06, 10.64], [-11.04, 0.0, 12.21], [-12.41, 2.07, 13.05], [-12.43, 0.0, 14.74], [-11.01, 2.07, 15.46], [-0.21, 0.02, 17.17], [-12.48, 2.09, 17.68], [-3.09, 0.03, 31.08], [-2.11, 2.1, 30.03], [-5.29, 0.03, 30.19], [-4.45, 2.1, 28.93], [-3.09, 0.03, 28.76], [-5.38, 0.03, 27.64], [-2.29, 2.1, 27.6], [-3.04, 0.03, 26.34], [-4.48, 2.1, 26.34], [-2.14, 2.1, 25.09], [-5.21, 0.03, 25.09], [-4.49, 2.1, 23.83], [-3.05, 0.03, 23.84], [-5.38, 0.03, 22.53], [-2.3, 2.1, 22.63], [-3.06, 0.03, 21.42], [-4.45, 2.1, 21.27], [-2.1, 2.09, 20.18], [-5.14, 0.04, 19.96], [-2.86, 0.03, 19.0], [-12.29, 0.03, 31.08], [-11.31, 2.1, 30.03], [-0.69, 0.03, 30.19], [-13.66, 2.1, 28.93], [-12.29, 0.03, 28.76], [-0.78, 0.03, 27.64], [-11.49, 2.1, 27.6], [-12.24, 0.03, 26.34], [-13.68, 2.1, 26.34], [-11.34, 2.1, 25.09], [-0.61, 0.03, 25.09], [-13.67, 2.1, 23.85], [-12.22, 0.03, 23.84], [-0.77, 0.03, 22.55], [-11.47, 2.09, 22.6], [-12.26, 0.03, 21.44], [-13.64, 2.09, 21.31], [-11.33, 2.09, 20.1], [-0.64, 0.03, 19.99], [-12.32, 0.03, 19.12], [-7.69, 0.03, 31.08], [-6.71, 2.1, 30.03], [-9.89, 0.03, 30.19], [-9.06, 2.1, 28.93], [-7.69, 0.03, 28.76], [-9.98, 0.03, 27.64], [-6.89, 2.1, 27.6], [-7.64, 0.03, 26.34], [-9.08, 2.1, 26.34], [-6.74, 2.1, 25.09], [-9.81, 0.03, 25.09], [-9.08, 2.09, 23.82], [-7.64, 0.03, 23.83], [-9.95, 0.03, 22.51], [-6.9, 2.1, 22.58], [-7.66, 0.03, 21.39], [-9.04, 2.09, 21.19], [-6.66, 2.11, 20.08], [-9.84, 0.02, 19.92], [-7.64, 0.05, 19.03]], "relaxed_positions_A": [[-8.29, 4.12, 7.32], [-9.67, 2.06, 8.28], [-9.66, 4.13, 9.8], [-8.28, 2.06, 10.64], [-8.28, 0.0, 12.21], [-9.67, 2.07, 12.99], [-9.72, 0.01, 14.53], [-8.32, 2.08, 15.32], [-10.87, 0.02, 17.23], [-9.51, 2.09, 18.32], [-5.53, 4.12, 7.32], [-6.91, 2.06, 8.28], [-6.9, 4.13, 9.8], [-5.52, 2.06, 10.64], [-5.52, 0.0, 12.21], [-6.88, 2.07, 13.03], [-6.84, 0.01, 14.71], [-5.43, 2.07, 15.42], [-8.43, 0.02, 16.81], [-6.94, 2.09, 17.54], [-2.77, 4.12, 7.32], [-4.15, 2.06, 8.28], [-4.14, 4.13, 9.8], [-2.76, 2.06, 10.64], [-2.76, 0.0, 12.21], [-4.14, 2.07, 12.99], [-4.18, 0.01, 14.53], [-2.75, 2.07, 15.35], [-5.48, 0.02, 17.36], [-4.36, 2.09, 18.54], [-0.01, 4.12, 7.32], [-1.39, 2.06, 8.28], [-1.38, 4.13, 9.8], [-0.0, 2.06, 10.64], [0.0, 0.0, 12.21], [-1.38, 2.07, 13.0], [-1.34, 0.01, 14.6], [-0.02, 2.07, 15.37], [-2.97, 0.01, 16.77], [-1.5, 2.08, 17.77], [-11.05, 4.12, 7.32], [-12.43, 2.06, 8.28], [-12.42, 4.13, 9.8], [-11.04, 2.06, 10.64], [-11.04, 0.0, 12.21], [-12.41, 2.07, 13.04], [-12.41, 0.01, 14.76], [-10.99, 2.08, 15.44], [-0.2, 0.02, 17.16], [-12.43, 2.08, 17.67], [-3.1, 0.03, 31.12], [-2.11, 2.09, 30.07], [-5.29, 0.03, 30.24], [-4.46, 2.09, 28.97], [-3.09, 0.03, 28.81], [-5.38, 0.03, 27.68], [-2.29, 2.09, 27.64], [-3.04, 0.03, 26.38], [-4.48, 2.09, 26.38], [-2.14, 2.09, 25.13], [-5.21, 0.03, 25.13], [-4.5, 2.09, 23.86], [-3.07, 0.03, 23.89], [-5.41, 0.03, 22.58], [-2.32, 2.09, 22.67], [-3.11, 0.03, 21.46], [-4.49, 2.09, 21.31], [-2.11, 2.09, 20.23], [-5.19, 0.03, 20.0], [-2.86, 0.03, 19.05], [-12.3, 0.03, 31.12], [-11.31, 2.09, 30.07], [-0.69, 0.03, 30.24], [-13.66, 2.09, 28.97], [-12.29, 0.03, 28.81], [-0.78, 0.03, 27.68], [-11.5, 2.09, 27.64], [-12.24, 0.03, 26.38], [-13.68, 2.09, 26.38], [-11.34, 2.09, 25.13], [-0.61, 0.03, 25.13], [-13.68, 2.09, 23.88], [-12.24, 0.03, 23.88], [-0.81, 0.03, 22.59], [-11.47, 2.09, 22.64], [-12.29, 0.03, 21.49], [-13.66, 2.09, 21.38], [-11.41, 2.09, 20.14], [-0.66, 0.03, 20.01], [-12.38, 0.02, 19.14], [-7.7, 0.03, 31.12], [-6.71, 2.09, 30.07], [-9.89, 0.03, 30.24], [-9.06, 2.09, 28.97], [-7.69, 0.03, 28.81], [-9.98, 0.03, 27.68], [-6.89, 2.09, 27.64], [-7.64, 0.03, 26.38], [-9.08, 2.09, 26.38], [-6.74, 2.09, 25.13], [-9.81, 0.03, 25.13], [-9.08, 2.09, 23.85], [-7.65, 0.03, 23.87], [-9.98, 0.03, 22.57], [-6.92, 2.09, 22.6], [-7.69, 0.03, 21.41], [-9.09, 2.09, 21.24], [-6.72, 2.09, 20.09], [-9.88, 0.02, 19.98], [-7.68, 0.03, 19.04]], "largest_force_eV_per_A": 0.023}, "run_times": ["structure search with the learned potential PET-MAD and D3 (110 atoms): 120 s on 16 vCPUs (Intel Xeon).", "r²SCAN+rVV10 relaxation of a slab in our DFT code, 7 runs (50 to 110 atoms): 44 to 555 s each on 16 vCPUs (Intel Xeon).", "r²SCAN+rVV10 single point of a slab in our DFT code, 7 runs (50 to 110 atoms): 45 to 442 s each on 16 vCPUs (Intel Xeon)."]}